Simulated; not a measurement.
{"material": "amorphous Zr₆₁Hf₃₉ oxynitride with 50% N", "nominal_atomic_percent": {"Hf": 15.0, "N": 30.77, "O": 30.77, "Zr": 23.46}, "how_its_cells_were_made": "The learned potential PET-MAD-S 1.6 cooled 6 melts of about 99 atoms (starting temperature 4400 to 4500 K) at 96 to 300 K/ps, with its pressure corrected to DFT's, to 45% of their starting temperature, and then to 300 K in a few ps. VASP, in r²SCAN+rVV10 without spin, then relaxed each glass's atoms and volume at 0 K. Springs kept the hot anions from pairing. So fast a quench leaves more disorder than a real glass has, and the composition may really crystallise or unmix.", "cell": "Number 4 of 6. One cell's values scatter about the glass's.", "atoms_in_the_cell": {"Hf": 16, "N": 32, "O": 32, "Zr": 24}, "structure": {"method": "A learned potential's quench, last relaxed in r²SCAN+rVV10 by our DFT code.", "cubic_cell_side_angstrom": 11.078, "positions_angstrom": {"Hf": [[0.54, 6.17, 3.31], [5.49, 10.5, 5.89], [5.2, 2.22, 3.87], [10.51, 1.18, 8.57], [4.53, 2.75, 6.98], [3.21, 6.09, 7.7], [9.01, 7.58, 9.55], [8.59, 9.24, 6.85], [6.57, 7.72, 0.7], [10.84, 1.83, 4.6], [2.57, 11.04, 3.13], [7.38, 3.1, 9.75], [7.8, 1.66, 6.87], [6.63, 5.48, 7.23], [0.16, 8.43, 0.92], [3.0, 10.57, 10.5]], "N": [[6.7, 9.46, 4.5], [10.64, 6.51, 10.59], [1.83, 7.81, 7.38], [5.94, 3.81, 0.64], [1.21, 9.69, 2.26], [10.14, 8.36, 7.93], [4.69, 6.92, 0.5], [9.89, 9.14, 10.57], [3.92, 1.34, 10.26], [0.35, 2.92, 9.23], [9.53, 8.43, 5.26], [6.29, 1.0, 2.49], [2.73, 5.08, 9.35], [6.55, 7.15, 2.67], [1.82, 10.35, 5.09], [7.52, 7.49, 7.71], [4.66, 4.8, 6.77], [6.56, 4.88, 9.25], [10.14, 7.67, 2.52], [2.62, 2.59, 7.74], [1.73, 4.5, 3.54], [6.82, 1.05, 10.58], [6.73, 10.44, 7.54], [1.96, 8.68, 10.67], [9.89, 2.63, 2.77], [1.65, 6.81, 1.59], [8.75, 1.94, 5.13], [6.14, 2.3, 8.2], [1.38, 10.92, 8.75], [7.07, 6.1, 5.08], [1.08, 7.53, 4.65], [4.73, 8.66, 6.4]], "O": [[4.74, 4.29, 3.39], [4.05, 8.69, 3.29], [0.29, 4.35, 1.1], [3.73, 1.89, 2.3], [4.51, 9.77, 9.54], [7.25, 8.8, 10.04], [4.41, 0.13, 4.16], [1.27, 1.79, 0.59], [8.97, 3.52, 0.01], [9.15, 0.39, 1.54], [7.02, 9.59, 1.35], [8.49, 5.24, 2.66], [7.71, 3.92, 6.55], [7.97, 6.44, 0.1], [2.99, 4.01, 0.48], [1.87, 5.14, 6.4], [0.39, 1.6, 6.64], [8.85, 2.46, 8.41], [7.06, 3.27, 3.56], [10.62, 3.65, 5.49], [4.16, 0.48, 7.19], [3.74, 6.67, 4.92], [3.8, 10.32, 1.31], [9.76, 0.78, 10.32], [3.6, 2.66, 5.13], [1.41, 1.56, 3.4], [6.01, 1.61, 5.64], [10.02, 0.02, 4.03], [9.24, 0.09, 7.3], [10.52, 5.47, 7.59], [4.81, 6.8, 8.72], [9.97, 5.88, 4.65]], "Zr": [[9.48, 5.26, 0.83], [8.53, 7.24, 3.83], [5.7, 10.08, 2.81], [0.85, 8.89, 8.9], [3.25, 4.71, 4.83], [1.4, 5.65, 10.97], [11.06, 9.38, 3.98], [2.69, 8.46, 5.55], [8.66, 4.13, 4.77], [5.61, 7.48, 4.63], [2.04, 3.13, 2.08], [8.33, 10.54, 11.04], [10.33, 2.08, 0.78], [4.81, 5.22, 10.36], [5.57, 0.53, 9.02], [8.33, 1.31, 3.2], [3.19, 8.11, 1.45], [5.29, 1.85, 0.78], [0.56, 3.82, 7.28], [6.39, 4.92, 2.42], [2.16, 0.6, 6.97], [2.31, 2.8, 9.79], [10.91, 7.01, 6.4], [5.82, 8.51, 8.3]]}}, "density": {"method": "The volume that VASP's r²SCAN+rVV10 gave after the learned potential's quench.", "known_error": "It was 4% from the measured density (root mean square) in 45 oxide glasses and dense films.", "g_per_cm3": 7.34}, "thermal_conductivity": {"method": "Calculated by the harmonic theory of Allen and Feldman, in r²SCAN+rVV10 without spin, by our plane-wave PAW DFT code. That relaxed the cell's atoms again at its volume, to 0.003 eV/Å, and found its force constants by perturbation theory, at 500 eV and Γ. They were interpolated to 4×4×4 wavevectors, with the long-ranged forces of the Born charges. A mode's diffusivity sums its couplings to the others by the heat flux, and we gave that sum's delta function a Gaussian's standard deviation of 1.1 meV, which is four spacings of the lower half of the modes. The modes have Bose–Einstein statistics, and the structure is frozen at every temperature. Anharmonicity, the long free paths of sound waves, any electrons' heat and a film's interfaces are left out.", "known_error": "It usually reads low, and it failed its check on films. For about 55 bulk oxide glasses at room temperature, it gave a median 0.8 of the measured value, and 0.65 to 1.1 for eight in ten. About a quarter of those were measured as diffusivities, which we multiplied by our own heat capacities. For 19 oxide and nitride films the median was 0.8 too, but that range was 0.5 to 1.6, and it predicted the changes between one laboratory's films no better than assuming none. In–Zn and In–Ga–Zn oxides read 0.45 to 0.75, and no oxide of Hf or Zr could be checked. Other temperatures are nearly unchecked, and the cold values can be much lower still, as Si₃N₄'s was at 100 K.", "at_300_k_w_per_m_k": 0.866, "along_x_y_and_z_at_300_k_w_per_m_k": [0.856, 0.849, 0.895], "by_temperature_w_per_m_k": {"100 K": 0.437, "150 K": 0.6, "200 K": 0.72, "250 K": 0.806, "300 K": 0.866, "400 K": 0.942, "500 K": 0.984, "600 K": 1.01}}, "dielectric_response": {"method": "Perturbation theory in r²SCAN+rVV10 by our DFT code, on a shifted 2×2×2 mesh, with the ions' part from the harmonic modes at Γ. One soft mode can dominate that part in a cell.", "known_error": "These weren't themselves checked against measurements. In 356 oxide cells both constants were a median 2% above those of a method in VASP, whose static constant erred by about 25% against measured oxides. That one was 1.6 to 1.8 times too high for five of nine films with much La or Zr, and only 0.4 to 0.6 of the four highest measured constants, those of Nb₂O₅, SrTa₂O₆, LaLuO₃ and a bismuth borate.", "electronic_dielectric_constant": 6.43, "static_dielectric_constant": 30.5, "mean_born_charges_e": {"Hf": 4.97, "N": -3.46, "O": -2.82, "Zr": 5.06}}, "notes_on_the_results": {"remarks": ["1 of the 6 melts showed Bragg peaks at first, and ended amorphous only when cooled again, faster."]}, "run_times": ["r²SCAN+rVV10 relaxation, perturbation theory with a field and Allen–Feldman sums in our DFT code (104 atoms): 886 s on 16 vCPUs (AMD EPYC)."]}